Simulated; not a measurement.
{"formula": "Ru2NbAl", "space_group": "Fm-3m", "property": "Seebeck coefficient against doping and temperature", "of": {"carriers": "electrons"}, "method": {"name": "Boltzmann equation at a constant relaxation time, on r²SCAN's bands with spin–orbit coupling", "program": "The DFT code and BoltzTraP2 26.3.1", "known_error": "In our tests on six undoped semimetals at 300 K, it had the wrong sign in four, and missed the measured coefficients by 9 to 177 μV/K. In later tests with the DFT code on ScAs and WSi₂, whose bands overlap by over 1 eV, it had the right signs, and missed their small coefficients by up to 7 μV/K. Our only test on a doped crystal whose bands overlap by over 0.1 eV in r²SCAN was Cu₃SbSe₄, which is really a semiconductor, and there it missed measured coefficients by up to 340 μV/K."}, "notes": ["BoltzTraP2 interpolated the bands from 221 k-points that symmetry leaves distinct, and misses further points near the edges by about 1 meV.", "In an intermetallic compound of a transition metal, HSE06 can make the gap far too wide.", "Each mass is that of one parabolic band with as many electrons and the same conductivity or Seebeck coefficient. Those are of the electrons alone, and count the undoped crystal's own among them.", "While one sign of carrier conducts, the coefficient depends on how the relaxation time changes with energy, and not on its length. The second set of values has scattering in proportion to the density of states, which in doped crystals missed measurements by more, nearly always falling short, and sometimes had the wrong sign. Among undoped semimetals it had the measured sign in CoSi, NbP, NbAs, TaAs and ScAs, but on r²SCAN's bands not in Fe₂VAl.", "Doping only moves the Fermi level in the static crystal's bands, which is crude at 10²¹ per cm³. Phonon drag and polarons are left out, and whether the crystal can be so doped or so heated isn't calculated."], "caution": "Some of these results are doubtful; see the notes after them.", "structure": {"cell": {"a": 6.154}, "sites": [["Ru", "8c", 0.25, 0.25, 0.25], ["Nb", "4a", 0, 0, 0], ["Al", "4b", 0.5, 0.5, 0.5]], "relaxed_in": "r²SCAN", "starting_structure": "a measured one from the Crystallography Open Database"}, "values": {"net_doping_per_cm3": [1e+18, 1e+19, 1e+20, 1e+21], "seebeck_coefficient_microvolt_per_K": {"300 K": [-1, -3, -20, -23], "600 K": [7, 4, -24, -45], "900 K": [16, 13, -14, -67]}, "seebeck_coefficient_with_scattering_by_density_of_states_microvolt_per_K": {"300 K": [-6, -8, -25, -6], "600 K": [-13, -15, -28, -11], "900 K": [-18, -19, -27, -16]}, "conductivity_over_relaxation_time_1e18_per_ohm_m_s": {"300 K": [16, 16, 17, 63], "600 K": [20, 20, 21, 62], "900 K": [26, 26, 27, 61]}, "undoped_seebeck_coefficient_microvolt_per_K": {"300 K": 0, "600 K": 7, "900 K": 16}, "undoped_seebeck_coefficient_with_scattering_by_density_of_states_microvolt_per_K": {"300 K": -6, "600 K": -13, "900 K": -18}, "undoped_conductivity_over_relaxation_time_1e18_per_ohm_m_s": {"300 K": 16, "600 K": 20, "900 K": 26}, "undoped_carriers_of_each_sign_per_cm3": {"300 K": 8.2e+19, "600 K": 1.1e+20, "900 K": 1.6e+20}, "fermi_level_above_the_conduction_band_bottom_eV": {"300 K": [0.12, 0.12, 0.16, 0.47], "600 K": [0.12, 0.13, 0.16, 0.46], "900 K": [0.13, 0.13, 0.16, 0.44]}, "conductivity_mass_in_electron_masses": {"300 K": [0.26, 0.26, 0.29, 0.44], "600 K": [0.3, 0.3, 0.31, 0.45], "900 K": [0.34, 0.34, 0.35, 0.47]}, "seebeck_mass_in_electron_masses": {"300 K": [0.56, 0.56, 0.59, 0.76], "600 K": [0.6, 0.61, 0.62, 0.77], "900 K": [0.65, 0.65, 0.67, 0.81]}, "highest_power_factor_over_relaxation_time_1e10_W_per_m_K2_s": {"300 K": 4.1, "600 K": 13, "900 K": 27}, "doping_at_that_power_factor_per_cm3": {"300 K": 4e+20, "600 K": 7e+20, "900 K": 1e+21}, "seebeck_coefficient_at_that_power_factor_microvolt_per_K": {"300 K": -36, "600 K": -54, "900 K": -67}, "overlap_of_these_bands_eV": 0.21}, "ground_state": {"method": "r²SCAN", "program": "dft", "energy_above_hull_meV_per_atom": 0, "magnetic_order": "none"}, "notes_on_the_results": {"notes": ["The undoped crystal's own electrons and holes change the coefficient by 10 μV/K or more up to 10²⁰ per cm³ at 300 K, up to 10²⁰ at 600 K and up to 10²⁰ at 900 K, and the second set's often at heavier doping and lower temperature too. Those values, of which some even have their sign reversed, hang on the overlap, and on giving electrons and holes the same relaxation time. HSE06 gives these bands a gap of 0.19 eV.", "The bands have an overlap of 0.21 eV, against an overlap of 0.22 eV without spin–orbit coupling. A narrow gap or an overlap can change much with the method, and these results with it.", "Within 0.3 eV of their bottom, the conduction bands have minima at a point near k = (0.92, 0, 0) (6 valleys). Here k is in the reciprocal axes of the conventional cell. Valleys with a barrier of under 15 meV between them count as one.", "If the real crystal has a gap, even HSE06 may leave it too narrow or closed, since the structure was relaxed without one, which can move the bonds that set it.", "The undoped values hang on the overlap, and the coefficient above all on the assumption that electrons and holes have the same relaxation time. At 600 and 900 K the two sets disagree even in its sign, so the bands alone don't settle it.", "The highest power factor is sought among the dopings of 10¹⁷ to 10²¹ per cm³ that give the coefficient the carriers' own sign, and leave the Fermi level within 0.5 eV of the overlap. At 900 K it is still rising at one of those limits. At 300, 600 and 900 K its coefficient is under 100 μV/K in size, so the carriers' own conduction of heat would leave a poor thermoelectric."]}, "run_times": {"this_property": ["r²SCAN+SOC single point with band energies, 4 runs (4 atoms, 1,024 k-points): from 11 s to 13 s (both of those: bands at 69 k-points) on 4 vCPUs (AMD EPYC), summing to 48 s.", "BoltzTraP2, band interpolation and Boltzmann transport (4 atoms, 6 bands, 221 irreducible k-points): 20 s on 4 vCPUs (AMD EPYC).", "BoltzTraP2, band interpolation and search for valleys (4 atoms, 6 bands, 221 irreducible k-points): 21 s on 4 vCPUs (AMD EPYC).", "Together these used 5.9 vCPU-minutes."]}}